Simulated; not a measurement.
{"formula": "CaPt5", "space_group": "P6/mmm", "property": "electron–phonon coupling and superconductivity", "method": {"name": "An attempt at harmonic phonons and their coupling to the electrons by linear response in PBEsol, with spin–orbit coupling", "program": "dft", "known_error": "In our tests on 11 heavy superconductors it gave 0.4 to 3.4 times the measured transition temperatures, and typically 0.8 times."}, "notes": ["The second relaxation has no spin–orbit coupling.", "It's in PBEsol since the DFT code's linear response in r²SCAN doesn't take spin–orbit coupling."], "values": {"electron_phonon_coupling_lambda": null, "superconducting_temperature_K": null}, "structure": {"cell": {"a": 5.352, "c": 4.385}, "sites": [["Ca", "1a", 0, 0, 0], ["Pt", "2c", "1/3", "2/3", 0], ["Pt", "3g", 0.5, 0, 0.5]], "relaxed_in": "r²SCAN", "starting_structure": "a calculated one from the Materials Project"}, "ground_state": {"method": "r²SCAN", "program": "dft", "energy_above_hull_meV_per_atom": 0, "magnetic_order": "none"}, "notes_on_the_results": {"notes": ["No value is given. In PBEsol it has an imaginary harmonic phonon, of 1.1i meV at q = (0.33, 0, 0.5) in the reciprocal axes of the cell that is given, which is small enough to be an error of the meshes or the functional. In that phonon, Pt has 84% of the atoms' mean square displacement and Ca 16%. That displacement is 76% in the plane of a and b and 24% along c. Of the mean square motion between Pt and its nearest neighbours (Pt), nearly all is across the bonds. The interpolated phonons have a larger imaginary one, of 2.7i meV at q = (0.5, 0, 0.5) in the reciprocal axes of the cell that is given, which may be a real instability or the interpolation's fault. There were 2 runs, in which the phonons' mesh, the k-points and the Fermi surface's mesh stood for supercells of the following widths. At 13, 39 and 87 Å, some phonons came out imaginary between the calculated wavevectors. At 16, 32 and 96 Å, a calculated phonon was imaginary, at 1.1i meV. No larger mesh was tried, by our limits on a calculation's memory and time. For the linear response, the crystal was first relaxed again in PBEsol, where its volume is 1.6% smaller."]}, "run_times": {"this_property": ["PBEsol single point, 2 runs (6 atoms): 8 s (150 k-points) and 12 s (1,100 k-points) on 4 vCPUs (AMD EPYC).", "PBEsol relaxation, 2 runs (6 atoms): 13 s (441 k-points, 5 steps) and 18 s (1,100 k-points, 4 steps) on 4 vCPUs (AMD EPYC).", "PBEsol+SOC DFPT electron–phonon coupling with its ground state, Boltzmann resistivity and Eliashberg equations, stopped early after an imaginary phonon, 2 runs (6 atoms): 37 min (288 k-points, 36-point q-mesh) and 1.9 h (9×9×9 k-mesh, 3×3×3 q-mesh) on 60 vCPUs (AMD EPYC).", "Together these used 149 vCPU-hours."]}}